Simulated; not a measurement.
{"formula": "SrFeGe2", "space_group": "P2_1/m", "property": "orbital make-up of the electronic states", "method": {"name": "r²SCAN, with Löwdin's projections of the states", "program": "our DFT code", "known_error": "In our tests on 61 crystals, our DFT code and VASP agreed within 0.05 eV on a centre and 1 point on a share nine times in ten, but another choice of orbitals often changes a share by 10 to 60% of itself, and typically moves a centre by 0.1 eV, or by 0.3 for an early metal's d and 0.7 for a metal's p."}, "notes": ["Our DFT code projects the states on free atoms' orbitals, made orthogonal by Löwdin's method, and our own script averages over energy, so counts and shares are approximate.", "A shell's centre is the mean energy of the middle 80% of its filled states, over all its element's atoms, and its marks are the means around their 10% and 90% points. Its count includes its share of the bonds, so a formally empty shell has one too.", "Energies are from the Fermi level, and states are counted down to −12 eV, or −17 for Ge 4s and Ge 4p. A shell may have gaps between its marks, so its centre is a mean and needn't be a level. Weight in a distant band can pull a mark far out, and the centre too.", "Densities of states are of both spins, and are converged to about 5%, except beside narrow peaks and in dips. Those at the Fermi level are averaged over about 0.1 eV, so beside a steep edge they take in its tail.", "The rest of the states lies in shells that aren't named, such as most elements' outer s, or in no orbital, as between the atoms. Most metals' empty p shells aren't projected on, so their neighbours' counts and shares take in part of that weight.", "The empty d shell of Sr is projected on for the shares, and not for the counts.", "The d shell of Sr is wide enough to take in part of the neighbours' states, so its weight at the Fermi level can be too high.", "The remaining notes are on the crystal's structure and ground state.", "r²SCAN puts the magnetic metals Cr, Fe and Co too low in energy beside many of their compounds, so one that has been made can seem unstable, most of all where that element is among its competing phases.", "r²SCAN can give a metal moments that are too large, or that the real one lacks, and can choose the wrong order."], "structure": {"cell": {"a": 4.566, "b": 4.205, "c": 9.01, "beta": 103.82}, "sites": [["Sr", "2e", 0.0989, 0.25, 0.2053], ["Fe", "2e", 0.3373, 0.25, 0.634], ["Ge", "2e", 0.46, 0.25, 0.9131], ["Ge", "2e", 0.7763, 0.25, 0.506]], "relaxed_in": "r²SCAN", "starting_structure": "a guess, made by putting other elements into another crystal's structure, and relaxing or resizing it with learned potentials"}, "values": {"filled_shells": {"Fe 3d": {"electrons_per_atom": 6.7, "centre_eV": -2.73, "lower_mark_eV": -4.2, "upper_mark_eV": -0.6}, "Ge 4s": {"electrons_per_atom": 1.6, "centre_eV": -8.64, "lower_mark_eV": -10.5, "upper_mark_eV": -4.4}, "Ge 4p": {"electrons_per_atom": 3.3, "centre_eV": -2.7, "lower_mark_eV": -6.2, "upper_mark_eV": -0.7}}, "states_at_the_fermi_level_per_eV_per_atom": 0.46, "mean_states_per_eV_per_atom_in_ranges_from_the_fermi_level": {"−1.5 to 0 eV": 0.57, "−0.3 to 0 eV": 0.54, "0 to 0.3 eV": 0.42, "0 to 1.5 eV": 0.6}, "shares_at_the_fermi_level_percent": {"Fe 3d": 53, "Ge 4p": 27, "Sr 4d": 11, "Ge 4s": 3, "the rest": 5}, "states_at_the_fermi_level_per_eV_per_atom_of_its_element": {"Sr 4d": 0.21, "Fe 3d": 0.97, "Ge 4s": 0.026, "Ge 4p": 0.25}}, "ground_state": {"method": "r²SCAN", "program": "our DFT code", "energy_above_hull_meV_per_atom": 121, "magnetic_order": "antiferromagnetic"}, "notes_on_the_results": {"notes": ["Within 1.5 eV of the Fermi level the density of states, per eV and atom and averaged over about 0.1 eV, is highest (0.81) at +0.95 eV. Within 1.5 eV of the Fermi level it is lowest (0.40) at +0.20 eV.", "The remaining notes are on the crystal's structure and ground state.", "The crystal's relaxation began in space group Cmcm with 8 atoms in the primitive cell, and didn't keep that symmetry."]}, "run_times": {"this_property": ["Our DFT code, r²SCAN single point with density of states, 2 runs (16 atoms, 144 k-points, 1,024-point k-mesh for the density of states, spin-polarised): 1.8 to 2.2 min each on 16 vCPUs (AMD EPYC).", "Of these, the runs added for the analysis of the shells (methods run: r²SCAN) used 36 vCPU-minutes.", "Of these, the runs added for the analysis of the Fermi level (methods run: r²SCAN) used 29 vCPU-minutes.", "A calculation may also rest on runs that weren't added for it."]}}